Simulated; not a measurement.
{"formula": "V4Mo2O13", "space_group": "P1", "property": "magnetic ground state among collinear orders", "method": {"name": "r²SCAN+U (U = 1 eV on V and 2.7 eV on Mo)", "program": "dft", "known_error": "On oxides and halides with a U in our tests, it told rightly whether a magnet has a net moment or is an antiferromagnet in 158 of 184, missed measured ordered moments by 0.3 μB on average, and gave an order to 10 of 11 that really have none. Its competing phases and elements may have used one too. Put on one zero, their energies agreed within 0.13 meV per atom in nine of ten, but about one magnetic run in fifty ended in another state."}, "notes": ["The moments are spins alone, and a site's is that within a sphere whose radius is about 0.4 of its atom's shortest bond.", "A label such as V1 counts that element's sites, in the structure's order.", "In our tests on oxides, the gap in r²SCAN with a U missed measured ones by 0.5 eV on average, and was about as often too wide as too narrow."], "caution": "Some of these results are doubtful; see the notes after them.", "values": {"magnetic_order": "ferromagnetic", "kind_of_order_is_decided_in_this_method": false, "net_moment_μB_per_formula_unit": 6.0, "magnetisation_T": 0.3, "site_moments_μB": {"V1": 1.42, "V2": 0.72, "V3": 0.77, "V4": 1.39, "Mo1": 0.09, "Mo2": 0.09, "O7": -0.08, "O8": -0.11, "O10": -0.09, "O13": -0.08}, "list_of_orders": [{"order": "parallel spins", "energy_meV_per_magnetic_atom": 0}, {"order": "spins opposed in all of the V2–V4 pairs at 3.00 Å, all of the V1–V2 pairs at 3.12 Å, none of the V1–V3 pairs at 3.60 Å, none of the V2–V4 pairs at 3.71 Å and none of the V3–V4 pairs at 3.75 Å", "energy_meV_per_magnetic_atom": 3.9}, {"order": "spins opposed in none of the V2–V4 pairs at 3.00 Å, none of the V1–V2 pairs at 3.12 Å, none of the V1–V3 pairs at 3.60 Å, all of the V2–V4 pairs at 3.71 Å and none of the V3–V4 pairs at 3.75 Å", "energy_meV_per_magnetic_atom": 4.4}, {"order": "spins opposed in none of the V2–V4 pairs at 3.00 Å, all of the V1–V2 pairs at 3.12 Å, all of the V1–V3 pairs at 3.60 Å, all of the V2–V4 pairs at 3.71 Å and all of the V3–V4 pairs at 3.75 Å", "energy_meV_per_magnetic_atom": 29}]}, "structure": {"cell": {"a": 5.064, "b": 5.226, "c": 9.137, "alpha": 99.43, "beta": 89.63, "gamma": 98.81}, "sites": [["V", "1a", 0, 0, 0], ["V", "1a", 0.1394, 0.7737, 0.6768], ["V", "1a", 0.5086, 0.2395, 0.2517], ["V", "1a", 0.7331, 0.1103, 0.6195], ["Mo", "1a", 0.0408, 0.718, 0.3205], ["Mo", "1a", 0.4609, 0.5124, 0.9103], ["O", "1a", 0.0115, 0.912, 0.5005], ["O", "1a", 0.2089, 0.4558, 0.3297], ["O", "1a", 0.2061, 0.9255, 0.1949], ["O", "1a", 0.2867, 0.321, 0.0391], ["O", "1a", 0.2827, 0.778, 0.8833], ["O", "1a", 0.4775, 0.3031, 0.7445], ["O", "1a", 0.4722, 0.8203, 0.6048], ["O", "1a", 0.602, 0.1795, 0.4139], ["O", "1a", 0.7123, 0.597, 0.2584], ["O", "1a", 0.7369, 0.122, 0.1122], ["O", "1a", 0.7894, 0.6347, 0.9693], ["O", "1a", 0.9353, 0.0217, 0.7832], ["O", "1a", 0.9712, 0.4698, 0.6383]], "relaxed_in": "r²SCAN+U (U = 1 eV on V and 2.7 eV on Mo)", "starting_structure": "a calculated one from the Open Quantum Materials Database"}, "ground_state": {"method": "r²SCAN+U", "program": "dft", "energy_above_hull_meV_per_atom": 98}, "notes_on_the_results": {"notes": ["By their coarse meshes of k-points, the list's energies can be several meV off.", "The magnetic order is undecided, since the lowest states are too close to rank with confidence. One of them has opposed spins and no net moment, and the values are for another. The pairs that O bridges at over 140° are V–O–V at 3.60 to 3.90 Å (153 to 178°).", "This is the lowest state found from 39 collinear starts. The list's distances and energies, per V, are from rougher runs with fewer k-points, on the structure relaxed from parallel spins. With the two compared states relaxed and with the full k-points, the best other state (spins opposed in all of the V2–V4 pairs at 3.00 Å, none of V1–V2 at 3.12 Å, all of V1–V3 at 3.60 Å, none of V2–V4 at 3.71 Å and none of V3–V4 at 3.75 Å) lies 0.8 meV per V higher. The gap depends on the order: in r²SCAN+U and on the same k-points, another state, with opposed spins and no net moment, has a gap that is 0.16 eV wider. The list leaves out further states, from +5.4 up.", "The electrons with a U may settle in several states, and this is the lowest that a search found in this cell."]}}